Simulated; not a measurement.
{"formula": "PaNH2", "space_group": "Pmmn", "property": "electric field gradients and quadrupole couplings", "method": {"name": "r²SCAN", "program": "dft", "known_error": "In our tests on 74 crystals, 83 quadrupole couplings of various elements lay typically 10% from the measured ones, and within 25% four times in five, though small ones can be far off."}, "notes": ["The gradients are for atoms at rest. Vzz is the tensor's principal value of largest size. A coupling is the size of eQVzz/h, for the isotope's tabulated quadrupole moment Q (Stone, IAEA, INDC(NDS)-0833, 2021).", "Spin–orbit coupling is left out, which can move the gradients at and beside Pa. In our tests it moved some heavy elements' by next to nothing, and Bi's in Bi₂Se₃ by over half.", "Our tests had no ²H, and no ¹⁴N in a molecule. Where water or a CH₃, NH₃ or NH₄ group turns, a measured coupling is an average, and can be far smaller.", "The remaining notes are on the crystal's structure and ground state.", "Few compounds of Pa have been made, so a missing competing phase is likelier than usual.", "The ground state's two gaps alone don't show whether spin–orbit coupling has inverted the bands."], "caution": "The crystal's structure or ground state is in some doubt; see the notes after the results.", "values": {"sites": {"Pa": {"Vzz_1e21_V_per_m2": null}, "N": {"Vzz_1e21_V_per_m2": 0.71, "asymmetry": 0.23, "Vzz_axis": "along c", "isotope": "14N", "quadrupole_coupling_size_MHz": 0.352, "highest_NQR_line_MHz": 0.284}, "H": {"Vzz_1e21_V_per_m2": -0.48, "asymmetry": 0.6, "isotope": "2H", "quadrupole_coupling_size_MHz": 0.033, "highest_NQR_line_MHz": 0.03}}}, "structure": {"origin_choice": 2, "cell": {"a": 3.71, "b": 4.204, "c": 5.25}, "sites": [["Pa", "2a", 0.25, 0.25, 0.2228], ["N", "2b", 0.25, 0.75, 0.0381], ["H", "4e", 0.25, 0.5152, 0.5953]], "relaxed_in": "r²SCAN", "starting_structure": "a calculated one from the Alexandria database"}, "ground_state": {"method": "r²SCAN", "program": "dft", "energy_above_hull_meV_per_atom": 0, "magnetic_order": "none"}, "notes_on_the_results": {"notes": ["In 10²¹ V/m², Vzz comes out as +11.5 (asymmetry 0.07) at Pa. That isn't given as a value, since the f shell may be partly filled, and this calculation can't be relied on for which of its orbitals are filled.", "By Löwdin's projections, N's p orbital along the axis of Vzz holds 1.30 electrons, and the two across it 1.31 each on average. These counts move charge from anions to cations, so they compare only between sites with like neighbours, and to about 0.03 electron. In our tests an imbalance of under 0.2 electron followed the gradient poorly.", "The remaining notes are on the crystal's structure and ground state.", "In r²SCAN, a gap as narrow as this crystal's is often half the real one, or less."]}, "run_times": {"this_property": ["r²SCAN single point with electric field gradients (8 atoms, 420 k-points): 17 s on 4 vCPUs (Intel Xeon).", "r²SCAN single point (8 atoms, 420 k-points): 17 s on 4 vCPUs (Intel Xeon).", "Together these used 2.3 vCPU-minutes."]}}